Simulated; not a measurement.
{"formula": "CaMn4Al8", "space_group": "I4/mmm", "property": "orbital make-up of the electronic states", "method": {"name": "r²SCAN, with Löwdin's projections of the states", "program": "our DFT code", "known_error": "In our tests on 61 crystals, our DFT code and VASP agreed within 0.05 eV on a centre and 1 point on a share nine times in ten, but another choice of orbitals often changes a share by 10 to 60% of itself, and typically moves a centre by 0.1 eV, or by 0.3 for an early metal's d and 0.7 for a metal's p."}, "notes": ["Our DFT code projects the states on free atoms' orbitals, made orthogonal by Löwdin's method, and our own script averages over energy, so counts and shares are approximate.", "A shell's centre is the mean energy of the middle 80% of its filled states, over all its element's atoms, and its marks are the means around their 10% and 90% points. Its count includes its share of the bonds, so a formally empty shell has one too.", "Energies are from the Fermi level, and states are counted down to −12 eV, or −17 for Al 3p. A shell may have gaps between its marks, so its centre is a mean and needn't be a level. Weight in a distant band can pull a mark far out, and the centre too.", "Densities of states are of both spins, and are converged to about 5%, except beside narrow peaks and in dips. Those at the Fermi level are averaged over about 0.1 eV, so beside a steep edge they take in its tail.", "The rest of the states lies in shells that aren't named, such as most elements' outer s, or in no orbital, as between the atoms. Most metals' empty p shells aren't projected on, so their neighbours' counts and shares take in part of that weight.", "The empty d shell of Ca is projected on for the shares, and not for the counts.", "The d shell of Ca is wide enough to take in part of the neighbours' states, so its weight at the Fermi level can be too high.", "The remaining notes are on the crystal's structure and ground state.", "r²SCAN can give a metal moments that are too large, or that the real one lacks, and can choose the wrong order."], "caution": "The crystal's structure or ground state is in some doubt; see the notes after the results.", "structure": {"cell": {"a": 8.929, "c": 5.205}, "sites": [["Ca", "2a", 0, 0, 0], ["Mn", "8f", 0.25, 0.25, 0.25], ["Al", "8i", 0.3432, 0, 0], ["Al", "8j", 0.2719, 0.5, 0]], "relaxed_in": "r²SCAN", "starting_structure": "a calculated one from the Materials Project"}, "values": {"filled_shells": {"Mn 3d": {"electrons_per_atom": 5.8, "centre_eV": -2.47, "lower_mark_eV": -4.1, "upper_mark_eV": -0.6}, "Al 3p": {"electrons_per_atom": 2.4, "centre_eV": -3.49, "lower_mark_eV": -7.5, "upper_mark_eV": -0.8}}, "states_at_the_fermi_level_per_eV_per_atom": 0.44, "mean_states_per_eV_per_atom_in_ranges_from_the_fermi_level": {"−1.5 to 0 eV": 0.56, "−0.3 to 0 eV": 0.52, "0 to 0.3 eV": 0.43, "0 to 1.5 eV": 0.5}, "shares_at_the_fermi_level_percent": {"Mn 3d": 52, "Al 3p": 30, "Ca 3d": 5, "the rest": 13}, "states_at_the_fermi_level_per_eV_per_atom_of_its_element": {"Ca 3d": 0.29, "Mn 3d": 0.75, "Al 3p": 0.21}}, "ground_state": {"method": "r²SCAN", "program": "our DFT code", "energy_above_hull_meV_per_atom": 16, "magnetic_order": "antiferromagnetic"}, "notes_on_the_results": {"notes": ["Within 1.5 eV of the Fermi level the density of states, per eV and atom and averaged over about 0.1 eV, is highest (0.65) at +0.65 eV. Within 1.5 eV of the Fermi level it is lowest (0.36) at +1.05 eV.", "The remaining notes are on the crystal's structure and ground state.", "A non-collinear magnetic order, of which none was calculated, is likely to be lower.", "In its magnetic order, a distortion strains the crystal by up to 0.3% and shifts atoms by up to 0.05 Å, which is averaged out in the structure that is given."]}, "run_times": {"this_property": ["Our DFT code, r²SCAN single point with density of states, 2 runs (26 atoms, 6×6×6 k-mesh, 11×11×11 k-mesh for the density of states, spin-polarised): 8.2 to 10 min each on 16 vCPUs (AMD EPYC).", "Of these, the runs added for the analysis of the shells (methods run: r²SCAN) used 2.2 vCPU-hours.", "Of these, the runs added for the analysis of the Fermi level (methods run: r²SCAN) used 2.7 vCPU-hours.", "A calculation may also rest on runs that weren't added for it."]}}